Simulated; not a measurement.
{"subject": "A step of wet etching: the Si–C bond of Si(OH)₃–CH₃, attacked in water by HF₂⁻, with no further water molecules", "context": "The cluster is a free molecule that stands for one site of a low-k organosilicate, with no lattice to hold it. The etchant is met in buffered and dilute HF. Clusters and etchants are crossed systematically, so this needn't be a workable etch, and one step's rate isn't a film's etch rate.", "cluster_smiles": "O[Si:1](O)(O)[CH3:2]", "etchant_smiles": "[F-:3].F", "numbered_atoms": "1 is the centre, 2 leaves it, and 3 or an atom like it attacks. Protons on N, O, S and halogens are free to move, so the names are of the starting forms.", "total_charge": -1, "method": {"search": "A learned potential (OrbMol-v2), with a correction for the solvent that we fitted to DFT, searched at random for the complexes, intermediates and saddles, with protons passing directly or by way of the other molecules. It kept only paths on which the named etchant breaks the named bond, though a water may bind the centre too, and which leave the cluster's other bonds whole. So an attack by another of the molecules, on another bond or on a capping group may be faster. Most of that search ran on a quicker network that we taught to copy the potential, which then refined the lowest. All structures are closed shells, so no path by way of radicals, or of the solid's own electrons and holes, was searched.", "structures_and_vibrations": "B3LYP-D4 in PySCF, in a C-PCM continuum of water with SMD's radii (but at least 2 Å for metals), then converged the lowest candidates, followed each saddle downhill to both its ends by relaxations in short steps, and gave the vibrations, by differences of its forces. Its basis is def2-SVP on H to F, and def2-TZVP on heavier atoms without the main groups' f functions, with diffuse functions on N, chalcogens and halogens. Every structure, vibration and energy here is from DFT or beyond. ", "energies": "Final energies are single points by PySCF, in the def2-TZVPD basis with density fitting, in SMD's continuum of water at 25 °C, with SMD18's radii for Br and I and at least 2 Å for each metal. Elements past Kr have def2's scalar-relativistic core potentials, and there is no other relativity, no spin–orbit coupling and no counterpoise correction. The second continuum is C-PCM, with 1.2 times the van der Waals radii (1.32 Å for H, and at least 2.4 Å for metals) and no surface tensions. The values in a vacuum are on the same structures. There most ions with two or more negative charges don't bind their last electrons, which only the basis holds in. CCSD(T) is a composite estimate of its basis limit in a vacuum, with ωB97M-V's solvation energy added: Hartree–Fock in quadruple zeta, MP2's correlation extrapolated from triple and quadruple zeta (both by PySCF), and Psi4's DLPNO-CCSD(T) less its local MP2 in triple zeta, with its normal cut-offs, but for a tight one on pairs and looser ones on triples. The bases are jun-cc-pV(n+d)Z for H, B to F and Al to Cl, cc-pwCVnZ for the d block, and aug-cc-pwCVnZ less its highest diffuse shell for the heavier p block, with core potentials from Cu on. The d block's outer cores and the heavier p block's d shells are correlated, and other cores are frozen. On 14 small reactions of ours, the local approximation was 0.014 eV (0.6% of their mean size) from canonical CCSD(T) on average, and at most 0.04 eV (3%), and bound every complex a little too weakly.", "charges_and_bond_orders": "Charges, Wiberg's bond orders (both in intrinsic atomic orbitals) and frontier levels are ωB97M-V's in SMD. Atoms are numbered by their lines in that point's own structure, and angles are in degrees.", "free_energies": "A free energy adds to each method's energy the zero-point and thermal terms of a rigid rotor and harmonic oscillator, with Grimme's free-rotor entropy for soft modes, at 1 mol/L. Each state is the lowest arrangement that was found for it, with no symmetry number or entropy of conformers, so values are for one bond. Changes of conformer and of hydrogen bonds, the moves of protons away from an intermediate's centre or within the reactants' and products' complexes, and a metal's uptake of water are all taken to be fast.", "barriers_and_rates": "The barrier is the largest rise in free energy along the path, from the separate reactants, their complex, or any intermediate that is reached before that rise's top. B3LYP-D4, with estimated thermal terms, judges which minima off the path are so reached. But where such a minimum seemed deep enough to raise the barrier, and its way in lay within about 30 kJ/mol of that top, ωB97M-V at 25 °C settles it for all methods. Every method's barrier is along the path that is lowest by ωB97M-V, which needn't be its own lowest. Rates are Eyring's, with no tunnelling or recrossing. The continuum is that of pure water at 25 °C at every temperature, which is a rough stand-in for a hot or concentrated bath, and its own entropy is counted in the energy. Bringing molecules together costs a gas's entropy here, so a barrier from the separate reactants probably grows too fast with temperature, by roughly 15 kJ/mol in 100 K, and these rates give no reliable activation energy."}, "known_errors": "These calculations missed their check against measurements, in every method. On 31 measured rates of molecules in water, ωB97M-V's barriers are 13 kJ/mol (17%) off on average, which is over a hundredfold in rate. It orders 49 of 53 clearly different pairs of molecules' rates rightly, but its differences are about as far off as the measured ones are large. Against 19 etch rates of Si, Ge and their compounds, each taken as one site's barrier, it's 27 kJ/mol (30%) off, and orders only 16 of 21 clear pairs rightly, so it doesn't predict selectivities. Its 22 activation energies are 30 kJ/mol (51%) too low on average. No molecule tested an oxidation, fluoride's attack on Si, or any bond of Si or Ge but Si–O, and nothing tested HfO₂, ZrO₂, a low-k film or any III–V compound but AlN. The continuum alone hydrates a small ion too weakly, so with few waters the separate reactants lie too high, by tens of kJ/mol where there are none, and the levels above them are too low. The barrier can still be much higher, with so little water to carry a proton or hydrate the group that leaves. In our own tests, three new searches in place of the one, with an earlier and less thorough way of following them up, moved 102 barriers by 4 kJ/mol (6%) on average, 13 of them by over 10, and by at most 26. Converging and vibrating the structures again in a triple-zeta basis on every atom moved 21 smaller cases' barriers by 1.2 kJ/mol (1.4%) on average, and by at most 4. The forces leave out the grid's response. Adding it, on a finer grid, moved 34 structures' free energies by 0.3 kJ/mol on average (0.4% of a typical barrier), and by at most 3.", "separate_reactants": {"about": "The zero of every level is the cluster alone at 1 mol/L, and the etchant together with its waters at 1 mol/L, each in the continuum.", "cluster": {"centre": "Si2", "centre's_charge": 1.86, "centre's_neighbours": [{"atoms": "Si2–C1", "group": "CH₃, which leaves", "length_ang": 1.842, "bond_order": 0.79, "charge": -0.95}, {"atoms": "Si2–O3", "group": "OH", "length_ang": 1.65, "bond_order": 0.74, "charge": -0.92, "hydrogen_bonds_accepted": 0, "angle_from_the_leaving_atom": 114}, {"atoms": "Si2–O4", "group": "OH", "length_ang": 1.65, "bond_order": 0.74, "charge": -0.92, "hydrogen_bonds_accepted": 0, "angle_from_the_leaving_atom": 114}, {"atoms": "Si2–O5", "group": "OH", "length_ang": 1.651, "bond_order": 0.75, "charge": -0.92, "hydrogen_bonds_accepted": 0, "angle_from_the_leaving_atom": 106}], "highest_filled_eV": -11.13, "lowest_empty_eV": 0.699}, "etchant_with_its_waters": {"molecules": "HF₂⁻", "highest_filled_eV": -11.583}}, "mechanism": "associative: the centre takes a new group, and the bond breaks afterwards", "lowest_path_found": [{"point": "the reactants' complex", "molecules": "SiCH₆O₃ + HF₂⁻", "free_energy_at_25_C_kJ_per_mol": {"ωB97M-V": -5.4, "PBE0-D3(BJ)": -6.5, "r²SCAN-D4": -12.0, "LC-ωPBE-D3(BJ)": -0.3, "CCSD(T)": -5.2, "ωB97M-V in C-PCM": -4.5}, "energy_without_thermal_terms_by_ωB97M-V_kJ_per_mol": -43.9, "centre": "Si2", "centre's_charge": 1.83, "centre's_neighbours": [{"atoms": "Si2–C5", "group": "CH₃, which leaves", "length_ang": 1.841, "bond_order": 0.81, "charge": -0.94}, {"atoms": "Si2–O1", "group": "OH", "length_ang": 1.646, "bond_order": 0.77, "charge": -0.95, "hydrogen_bonds_accepted": 0, "angle_from_the_leaving_atom": 110}, {"atoms": "Si2–O3", "group": "OH", "length_ang": 1.646, "bond_order": 0.76, "charge": -0.95, "hydrogen_bonds_accepted": 0, "angle_from_the_leaving_atom": 110}, {"atoms": "Si2–O4", "group": "OH", "length_ang": 1.661, "bond_order": 0.72, "charge": -0.93, "hydrogen_bonds_accepted": 0, "angle_from_the_leaving_atom": 106}]}, {"point": "saddle 1", "what": "Between the two ends of its descents, Si2–F6 forms.", "unstable_mode_per_cm": "164i", "that_mode_mostly_changes": ["Si2–F6"], "free_energy_at_25_C_kJ_per_mol": {"ωB97M-V": 52.1, "PBE0-D3(BJ)": 60.3, "r²SCAN-D4": 51.7, "LC-ωPBE-D3(BJ)": 62.2, "CCSD(T)": 53.6, "ωB97M-V in C-PCM": 57.5}, "energy_without_thermal_terms_by_ωB97M-V_kJ_per_mol": 8.4, "centre": "Si2", "centre's_charge": 1.82, "centre's_neighbours": [{"atoms": "Si2–C5", "group": "CH₃, which leaves", "length_ang": 1.858, "bond_order": 0.79, "charge": -0.93}, {"atoms": "Si2–O1", "group": "OH", "length_ang": 1.667, "bond_order": 0.72, "charge": -0.92, "hydrogen_bonds_accepted": 0, "angle_from_the_leaving_atom": 119}, {"atoms": "Si2–O3", "group": "OH", "length_ang": 1.67, "bond_order": 0.72, "charge": -0.92, "hydrogen_bonds_accepted": 0, "angle_from_the_leaving_atom": 116}, {"atoms": "Si2–O4", "group": "OH", "length_ang": 1.704, "bond_order": 0.66, "charge": -0.95, "hydrogen_bonds_accepted": 0, "angle_from_the_leaving_atom": 104}, {"atoms": "Si2–F6", "group": "F", "length_ang": 2.281, "bond_order": 0.17, "charge": -0.64, "hydrogen_bonds_accepted": 1, "angle_from_the_leaving_atom": 80}]}, {"point": "intermediate 1", "what": "an adduct", "molecules": "SiCH₆O₃F⁻ + HF", "free_energy_at_25_C_kJ_per_mol": {"ωB97M-V": 27.0, "PBE0-D3(BJ)": 33.4, "r²SCAN-D4": 24.5, "LC-ωPBE-D3(BJ)": 35.6, "CCSD(T)": 25.5, "ωB97M-V in C-PCM": 29.0}, "energy_without_thermal_terms_by_ωB97M-V_kJ_per_mol": -22.8, "centre": "Si2", "centre's_charge": 1.83, "centre's_neighbours": [{"atoms": "Si2–C5", "group": "CH₃, which leaves", "length_ang": 1.875, "bond_order": 0.75, "charge": -0.94}, {"atoms": "Si2–O1", "group": "OH", "length_ang": 1.821, "bond_order": 0.47, "charge": -0.84, "hydrogen_bonds_accepted": 1, "angle_from_the_leaving_atom": 93}, {"atoms": "Si2–O3", "group": "OH", "length_ang": 1.692, "bond_order": 0.7, "charge": -0.93, "hydrogen_bonds_accepted": 0, "angle_from_the_leaving_atom": 121}, {"atoms": "Si2–O4", "group": "OH", "length_ang": 1.692, "bond_order": 0.69, "charge": -0.93, "hydrogen_bonds_accepted": 0, "angle_from_the_leaving_atom": 120}, {"atoms": "Si2–F6", "group": "F", "length_ang": 1.774, "bond_order": 0.45, "charge": -0.68, "hydrogen_bonds_accepted": 0, "angle_from_the_leaving_atom": 91}]}, {"point": "saddle 2", "what": "Between the two ends of its descents, Si2–C5 breaks and H14 moves from F7 to C5.", "unstable_mode_per_cm": "976i", "that_mode_mostly_changes": ["C5–H14", "F7–H14"], "free_energy_at_25_C_kJ_per_mol": {"ωB97M-V": 135.9, "PBE0-D3(BJ)": 140.2, "r²SCAN-D4": 123.0, "LC-ωPBE-D3(BJ)": 149.2, "CCSD(T)": 138.5, "ωB97M-V in C-PCM": 141.4}, "energy_without_thermal_terms_by_ωB97M-V_kJ_per_mol": 90.8, "centre": "Si2", "centre's_charge": 1.89, "centre's_neighbours": [{"atoms": "Si2–C5", "group": "CH₃, which leaves", "length_ang": 2.288, "bond_order": 0.35, "charge": -0.96}, {"atoms": "Si2–O1", "group": "OH", "length_ang": 1.662, "bond_order": 0.72, "charge": -0.94, "hydrogen_bonds_accepted": 0, "angle_from_the_leaving_atom": 96}, {"atoms": "Si2–O3", "group": "OH", "length_ang": 1.67, "bond_order": 0.71, "charge": -0.92, "hydrogen_bonds_accepted": 0, "angle_from_the_leaving_atom": 89}, {"atoms": "Si2–O4", "group": "OH", "length_ang": 1.674, "bond_order": 0.7, "charge": -0.93, "hydrogen_bonds_accepted": 0, "angle_from_the_leaving_atom": 81}, {"atoms": "Si2–F6", "group": "F", "length_ang": 1.701, "bond_order": 0.51, "charge": -0.65, "hydrogen_bonds_accepted": 0, "angle_from_the_leaving_atom": 172}], "other_changing_bonds": [{"atoms": "C5–H14", "length_ang": 1.433, "bond_order": 0.36}, {"atoms": "F7–H14", "length_ang": 1.131, "bond_order": 0.43}]}, {"point": "the products' complex", "molecules": "SiH₃O₃F₂⁻ + CH₄", "free_energy_at_25_C_kJ_per_mol": {"ωB97M-V": -114.3, "PBE0-D3(BJ)": -96.9, "r²SCAN-D4": -116.3, "LC-ωPBE-D3(BJ)": -99.0, "CCSD(T)": -121.8, "ωB97M-V in C-PCM": -108.5}, "energy_without_thermal_terms_by_ωB97M-V_kJ_per_mol": -163.2, "centre": "Si2", "centre's_charge": 1.95, "centre's_neighbours": [{"atoms": "Si2–C5", "group": "CH₄, which leaves", "length_ang": 4.077, "bond_order": 0, "charge": -0.67}, {"atoms": "Si2–O1", "group": "OH", "length_ang": 1.681, "bond_order": 0.69, "charge": -0.93, "hydrogen_bonds_accepted": 0}, {"atoms": "Si2–O3", "group": "OH", "length_ang": 1.68, "bond_order": 0.69, "charge": -0.93, "hydrogen_bonds_accepted": 0}, {"atoms": "Si2–O4", "group": "OH", "length_ang": 1.681, "bond_order": 0.69, "charge": -0.94, "hydrogen_bonds_accepted": 0}, {"atoms": "Si2–F6", "group": "F", "length_ang": 1.753, "bond_order": 0.46, "charge": -0.68, "hydrogen_bonds_accepted": 0}, {"atoms": "Si2–F7", "group": "F", "length_ang": 1.699, "bond_order": 0.48, "charge": -0.67, "hydrogen_bonds_accepted": 0}]}], "barrier": {"at_25_C_kJ_per_mol": {"ωB97M-V": 141.3, "PBE0-D3(BJ)": 146.7, "r²SCAN-D4": 135.0, "LC-ωPBE-D3(BJ)": 149.5, "CCSD(T)": 143.7, "ωB97M-V in C-PCM": 146.0}, "range_over_the_methods_kJ_per_mol": 14.5, "that_range_as_percent_of_ωB97M-V's_barrier": 10, "by_ωB97M-V_it_runs": "from the reactants' complex to saddle 2", "its_parts_by_ωB97M-V_kJ_per_mol": {"energy_in_a_vacuum": 143.5, "the_continuum": -8.7, "zero_point_energy": -0.6, "thermal_enthalpy": -2.9, "minus_T_times_entropy": 10.1}, "the_same_rise_by_the_structures'_B3LYP-D4_kJ_per_mol": 174.5}, "rates": [{"celsius": 25, "barrier_by_ωB97M-V_kJ_per_mol": 141.3, "log10_of_the_rate_per_second_with_1_mol_per_L_of_etchant": {"ωB97M-V": -12.0, "PBE0-D3(BJ)": -12.9, "r²SCAN-D4": -10.9, "LC-ωPBE-D3(BJ)": -13.4, "CCSD(T)": -12.4, "ωB97M-V in C-PCM": -12.8}, "log10_of_the_dilute_rate_constant_from_the_separate_reactants_by_ωB97M-V_L_per_mol_s": -11.0}, {"celsius": 80, "barrier_by_ωB97M-V_kJ_per_mol": 143.8, "log10_of_the_rate_per_second_with_1_mol_per_L_of_etchant": {"ωB97M-V": -8.4, "PBE0-D3(BJ)": -9.0, "r²SCAN-D4": -7.3, "LC-ωPBE-D3(BJ)": -10.4, "CCSD(T)": -8.8, "ωB97M-V in C-PCM": -9.2}}], "net_reaction": {"about": "That bond's reaction with the neutral reagent, between separate molecules in the continuum with no explicit water, each at 1 mol/L but for water, which is pure. Against eight measured equilibria, ωB97M-V's net reactions are 28 kJ/mol (109%) too favourable for the four in which HF replaces a borate's OH, and 6 (47%) off on average for the rest. Against the NBS tables (Wagman et al., J. Phys. Chem. Ref. Data 11, Suppl. 2, 1982), ωB97M-V in SMD hydrates a lone HF 14 kJ/mol (43%) too weakly, and a water 4 kJ/mol (16%) too strongly, which by itself makes the side with HF too high.", "smiles": "C[Si](O)(O)O + F >> C + O[Si](O)(O)F", "free_energy_at_25_C_kJ_per_mol": {"ωB97M-V": -133.4, "PBE0-D3(BJ)": -126.5, "r²SCAN-D4": -139.9, "LC-ωPBE-D3(BJ)": -127.5, "CCSD(T)": -135.2, "ωB97M-V in C-PCM": -139.3}, "energy_without_thermal_terms_by_ωB97M-V_kJ_per_mol": -130.0}, "other_saddles_or_held_points": {"about": "These are the structures' own B3LYP-D4 energies, with no thermal terms, above the reactants' complex. None is on the paths above.", "list": [{"between": ["the reactants' complex", "the products' complex"], "is_a_saddle": true, "energy_kJ_per_mol": 186.6, "changing_bonds_ang": ["Si–C 2.45", "C–H 1.54", "F–H 1.07"]}]}, "starts_in_the_search": 10240, "doubts": ["Some of these results are doubtful; see the notes after them."], "series": ["Si–CH₃, with OH or F on the centre, in which what changes is the number of F groups on the centre", "Si–CH₃, with OH or OSiH₃ on the centre, in which what changes is the number of OSiH₃ groups on the centre", "Si–CH₃, with OH or CH₃ on the centre, in which what changes is the number of CH₃ groups on the centre", "Si(OH)₃ bound to an organic group, in which what changes is the group that leaves", "Si(OH)₃ bound to a bridging C, in which what changes is the group that leaves", "Si(OH)₃–CH₃ with each etchant"], "structures_ang": {"the separate cluster": ["C -1.303 -0.130 0.599", "Si 0.368 -0.042 -0.171", "O 1.531 -0.867 0.659", "O 0.465 -0.794 -1.636", "O 0.737 1.563 -0.290", "H -1.301 0.343 1.595", "H -1.620 -1.178 0.714", "H -2.048 0.391 -0.025", "H 1.711 -0.606 1.575", "H -0.128 -0.497 -2.342", "H 1.587 1.818 -0.679"], "the reactants' complex": ["O -0.014 -0.823 1.130", "Si -0.493 0.357 0.088", "O 0.714 0.705 -0.977", "O -1.856 -0.125 -0.730", "C -0.963 1.873 1.021", "F 1.608 -2.650 0.098", "F 2.204 -1.372 -1.696", "H 0.573 -1.550 0.803", "H 1.292 -0.028 -1.306", "H -1.808 -0.927 -1.273", "H -1.778 1.658 1.730", "H -0.104 2.262 1.591", "H -1.307 2.662 0.334", "H 1.934 -2.042 -0.814"], "saddle 1": ["O 0.250 -1.632 0.467", "Si 0.089 0.027 0.416", "O -1.477 0.588 0.557", "O 0.692 0.322 1.983", "C 1.200 1.016 -0.698", "F -0.760 -0.579 -1.613", "F -2.467 -2.126 -1.647", "H 0.619 -1.944 1.307", "H -1.703 0.849 1.462", "H 0.916 1.242 2.182", "H 1.890 0.349 -1.239", "H 1.805 1.726 -0.112", "H 0.624 1.578 -1.446", "H -1.679 -1.416 -1.620"], "intermediate 1": ["O 0.246 1.416 -0.331", "Si 0.392 -0.259 0.369", "O 2.072 -0.083 0.275", "O -0.397 0.278 1.765", "C -0.590 -1.021 -1.035", "F 0.620 -1.849 1.120", "F -1.875 2.380 -0.811", "H 0.770 2.080 0.144", "H 2.538 -0.848 0.643", "H -0.476 -0.420 2.431", "H -1.013 -0.285 -1.733", "H 0.062 -1.699 -1.611", "H -1.412 -1.636 -0.636", "H -0.939 1.947 -0.590"], "saddle 2": ["O 1.551 0.277 1.002", "Si 0.316 -0.746 0.563", "O 0.394 -1.623 -0.855", "O -1.042 -0.754 1.542", "C -0.914 0.844 -0.530", "F 1.018 -2.041 1.413", "F 1.404 1.533 -1.328", "H 1.707 1.002 0.369", "H 0.025 -1.182 -1.632", "H -0.960 -1.394 2.265", "H -1.204 1.562 0.252", "H -1.691 0.069 -0.591", "H -1.031 1.366 -1.500", "H 0.428 1.089 -0.968"], "the products' complex": ["O -1.443 -0.934 -0.457", "Si -0.065 -0.696 -1.390", "O 0.707 0.796 -1.379", "O 0.517 -1.939 -2.361", "C -0.183 1.413 2.098", "F 0.943 -1.247 -0.066", "F -1.041 -0.169 -2.678", "H -1.237 -1.241 0.437", "H 1.372 0.866 -0.679", "H 1.163 -2.496 -1.906", "H -0.434 0.363 2.308", "H -0.230 1.997 3.028", "H -0.900 1.819 1.369", "H 0.832 1.466 1.678"]}, "notes_on_the_results": {"doubts": ["The structures' own method gives a barrier 33 kJ/mol higher, so ωB97M-V's own saddle may lie elsewhere."]}, "run_times": ["search by a learned potential (OrbMol-v2) plus a model of solvation, 2 runs (11 to 14 atoms): 84 to 1,125 s each on 16 vCPUs (AMD EPYC).", "convergence of saddles, with the descents to their ends, by B3LYP-D4 in C-PCM water, in PySCF, 3 runs (14 atoms): 324 to 576 s each on 4 vCPUs (AMD EPYC).", "relaxation of the lowest candidates by B3LYP-D4 in C-PCM water, in PySCF, 9 runs (2 to 14 atoms): 12 to 245 s each on 4 vCPUs (AMD EPYC, Intel Xeon).", "vibrations by B3LYP-D4 in C-PCM water, in PySCF, 10 runs (2 to 14 atoms): 6 to 386 s each on 4 vCPUs (AMD EPYC, Intel Xeon).", "def2-TZVPD single points in PySCF, in four functionals in SMD water, and in ωB97M-V also in C-PCM and a vacuum, 12 runs (2 to 14 atoms): 11 to 233 s each on 4 vCPUs (AMD EPYC, Intel Xeon).", "search by a learned potential (OrbMol-v2) plus a model of solvation, 4 runs (2 to 8 atoms): 11 to 142 s each on 4 vCPUs (AMD EPYC)."]}